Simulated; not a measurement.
{"formula": "InS", "space_group": "I4/mmm", "property": "Seebeck coefficient against doping and temperature", "of": {"carriers": "holes"}, "method": {"name": "Boltzmann equation at a constant relaxation time, on HSE06's bands with spin–orbit coupling, as our own script fitted them to its levels and r²SCAN's", "program": "The DFT code and BoltzTraP2 26.3.1", "known_error": "In our tests on 16 doped crystals with gaps under 1 eV in r²SCAN, it missed 66 measured coefficients by 20 μV/K in the median, and nine in ten by under 70."}, "notes": ["BoltzTraP2 interpolated the bands from 460 k-points that symmetry leaves distinct, and misses further points near the edges by about 1 meV.", "The undoped values hang on the gap, and the coefficient above all on the assumption that electrons and holes have the same relaxation time. At 300 K they hold only for a perfect crystal, since a real one's defects can outnumber so few carriers. At 300 K the coefficient can be tens of μV/K off, since the sums count no state over 18 kT from the Fermi level.", "Each mass is that of one parabolic band with as many holes and the same conductivity or Seebeck coefficient. Those are of the holes alone, and count the undoped crystal's own among them.", "The values without an axis are for grains of all orientations side by side.", "While one sign of carrier conducts, the coefficient depends on how the relaxation time changes with energy, and not on its length. The second set of values has scattering in proportion to the density of states, which in doped crystals missed measurements by more, nearly always falling short, and sometimes had the wrong sign.", "Doping only moves the Fermi level in the static crystal's bands, which is crude at 10²¹ per cm³. Phonon drag and polarons are left out, and whether the crystal can be so doped or so heated isn't calculated."], "caution": "Some of these results are doubtful; see the notes after them.", "structure": {"cell": {"a": 3.981, "c": 11.272}, "sites": [["In", "4e", 0, 0, 0.124], ["S", "4e", 0, 0, 0.3481]], "relaxed_in": "r²SCAN", "starting_structure": "a calculated one from the Materials Cloud three-dimensional crystals database, as copied in the data set Massive Atomic Diversity"}, "values": {"net_doping_per_cm3": [1e+18, 1e+19, 1e+20, 1e+21], "seebeck_coefficient_microvolt_per_K": {"300 K": [449, 256, 97, 35], "600 K": [530, 352, 172, 69], "900 K": [120, 383, 232, 103]}, "seebeck_coefficient_with_scattering_by_density_of_states_microvolt_per_K": {"300 K": [391, 202, 55, 3], "600 K": [466, 286, 108, 10], "900 K": [96, 308, 152, 25]}, "seebeck_coefficient_by_axis_microvolt_per_K": {"a": {"300 K": [449, 256, 97, 35], "600 K": [541, 352, 172, 69], "900 K": [327, 403, 232, 104]}, "c": {"300 K": [448, 255, 97, 38], "600 K": [473, 352, 173, 69], "900 K": [-258, 291, 231, 98]}}, "conductivity_over_relaxation_time_1e18_per_ohm_m_s": {"300 K": [0.1, 1.0, 9.3, 59], "600 K": [0.093, 0.9, 8.4, 57], "900 K": [0.29, 0.84, 7.5, 55]}, "conductivity_over_relaxation_time_by_axis_1e18_per_ohm_m_s": {"a": {"300 K": [0.13, 1.3, 12, 73], "600 K": [0.12, 1.1, 11, 72], "900 K": [0.28, 1.0, 9.4, 69]}, "c": {"300 K": [0.05, 0.49, 4.5, 29], "600 K": [0.047, 0.44, 4.1, 28], "900 K": [0.31, 0.44, 3.6, 27]}}, "undoped_seebeck_coefficient_microvolt_per_K": {"300 K": 114, "600 K": 23, "900 K": -12}, "undoped_seebeck_coefficient_with_scattering_by_density_of_states_microvolt_per_K": {"300 K": 216, "600 K": 52, "900 K": -17}, "undoped_seebeck_coefficient_by_axis_microvolt_per_K": {"a": {"300 K": 768, "600 K": 378, "900 K": 234}, "c": {"300 K": -742, "600 K": -449, "900 K": -345}}, "undoped_conductivity_over_relaxation_time_1e18_per_ohm_m_s": {"300 K": 1.6e-05, "600 K": 0.02, "900 K": 0.28}, "undoped_conductivity_over_relaxation_time_by_axis_1e18_per_ohm_m_s": {"a": {"300 K": 1.4e-05, "600 K": 0.017, "900 K": 0.25}, "c": {"300 K": 2.1e-05, "600 K": 0.026, "900 K": 0.36}}, "undoped_carriers_of_each_sign_per_cm3": {"300 K": 87000000000000.0, "600 K": 1.2e+17, "900 K": 1.8e+18}, "fermi_level_below_the_valence_band_top_eV": {"300 K": [-0.07, -0.01, 0.1, 0.35], "600 K": [-0.2, -0.08, 0.07, 0.33], "900 K": [-0.29, -0.18, 0.02, 0.31]}, "conductivity_mass_in_electron_masses": {"300 K": [0.27, 0.28, 0.3, 0.48], "600 K": [0.31, 0.31, 0.33, 0.49], "900 K": [0.36, 0.36, 0.38, 0.51]}, "seebeck_mass_in_electron_masses": {"300 K": [0.71, 0.71, 0.75, 1.2], "600 K": [0.77, 0.77, 0.81, 1.2], "900 K": [0.86, 0.87, 0.91, 1.2]}, "highest_power_factor_over_relaxation_time_1e10_W_per_m_K2_s": {"300 K": 9.1, "600 K": 28, "900 K": 58}, "doping_at_that_power_factor_per_cm3": {"300 K": 6e+19, "600 K": 1e+21, "900 K": 1e+21}, "seebeck_coefficient_at_that_power_factor_microvolt_per_K": {"300 K": 130, "600 K": 69, "900 K": 103}, "with_a_coefficient_of_at_least_100_microvolt_per_K": {"highest_power_factor_over_relaxation_time_1e10_W_per_m_K2_s": {"600 K": 27}, "doping_at_that_power_factor_per_cm3": {"600 K": 4e+20}, "seebeck_coefficient_at_that_power_factor_microvolt_per_K": {"600 K": 100}}, "gap_of_these_bands_eV": 0.63}, "ground_state": {"method": "r²SCAN", "program": "dft", "energy_above_hull_meV_per_atom": 44, "magnetic_order": "none"}, "notes_on_the_results": {"notes": ["The bands are r²SCAN's, corrected by a fit to HSE06's own levels at 62 k-points. Near the edges the fit misses a point that is left out of it by about 1 meV, on average.", "The bands have a gap of 0.63 eV, against a gap of 0.32 eV in r²SCAN with spin–orbit coupling.", "Within 0.3 eV of their top, the valence bands have maxima at a point near k = (0.37, 0, 0) (4 valleys). Here k is in the reciprocal axes of the conventional cell. Valleys with a barrier of under 15 meV between them count as one.", "The undoped crystal's own electrons and holes change the coefficient by 10 μV/K or more up to 10¹⁸ per cm³ at 600 K and up to 10¹⁹ at 900 K, and the second set's often at heavier doping and lower temperature too. Those values hang on the gap, and on giving electrons and holes the same relaxation time.", "The highest power factor is sought among the dopings of 10¹⁷ to 10²¹ per cm³ that give the coefficient the carriers' own sign, and leave the Fermi level within 0.5 eV of the gap. At 600 and 900 K it is still rising at one of those limits. At 600 K its coefficient is under 100 μV/K in size, so the carriers' own conduction of heat would leave a poor thermoelectric.", "The remaining notes are on the crystal's structure and ground state.", "The crystal lies 44 meV per atom above another structure of this formula, one built by analogy with a form of InSe, in space group P6_3/mmc.", "Another structure of this formula, a measured one (COD 1540925) in space group Pnnm, lies 39 meV per atom below the crystal.", "In r²SCAN, a gap as narrow as this crystal's is often half the real one, or less."]}, "run_times": {"this_property": ["r²SCAN+SOC single point with band energies, 4 runs (4 atoms, 200 k-points): from 6 s (bands at 14 k-points) to 10 s (bands at 64 k-points) on 4 vCPUs (AMD EPYC), summing to 32 s.", "r²SCAN+SOC single point with band energies, 2 runs (4 atoms, 200 k-points): 8 s (bands at 199 k-points) and 9 s (bands at 184 k-points) on 16 vCPUs (AMD EPYC).", "Gaussian-process model of a hybrid's correction to the bands, 3 runs: 1 to 2 s each on 4 vCPUs (AMD EPYC), summing to 5 s.", "HSE06+SOC single point with band energies, 2 runs (4 atoms, 72 k-points, light settings): 26 s (bands at 20 k-points) and 30 s (bands at 28 k-points) on 16 vCPUs (AMD EPYC).", "BoltzTraP2, band interpolation and Boltzmann transport (4 atoms, 2 bands, 460 irreducible k-points): 15 s on 4 vCPUs (AMD EPYC).", "BoltzTraP2, band interpolation and search for valleys (4 atoms, 2 bands, 460 irreducible k-points): 15 s on 4 vCPUs (AMD EPYC).", "Together these used 24 vCPU-minutes."]}}